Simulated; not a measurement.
{"formula": "MoF5", "space_group": "C2/m", "property": "relaxed structure and ground state", "method": {"name": "vdW-DF3-opt2", "program": "VASP 6.6.1", "in_general": "The crystal is relaxed with density functional theory in VASP, a plane-wave PAW code, using vdW-DF3-opt2, a nonlocal van der Waals functional, with spin. DFT starts from a learned potential's guess (PET-MAD or PET-OMat) where that lies near the starting structure, and from the starting structure too where the guess goes far. A few collinear magnetic orders are tried wherever a moment survives, and the relaxation keeps the starting symmetry unless such an order lowers it. All this is at 0 K, for perfectly ordered crystals, without zero-point energy, spin–orbit coupling or a Hubbard U. VASP gives the energies, forces and stresses, and our own optimiser moves the atoms and the cell, with the stress corrected for the finite cutoff."}, "values": {"volume_Å3_per_atom": 14.18, "density_g_per_cm3": 3.73, "formation_energy_eV_per_atom": -2.56, "band_gap_eV": 0.23, "least_direct_gap_eV": 0.23, "magnetic_order": "ferrimagnetic", "net_spin_moment_μB_per_formula_unit": 0.0, "largest_atomic_spin_moment_μB": 0.43}, "structure": {"cell": {"a": 9.501, "b": 14.229, "c": 5.075, "beta": 97.18}, "sites": [["Mo", "4g", 0, 0.2045, 0], ["Mo", "4i", 0.2588, 0, 0.7478], ["F", "4i", 0.1323, 0, 0.4455], ["F", "4i", 0.3372, 0, 0.095], ["F", "8j", 0.1079, 0.1863, 0.3195], ["F", "8j", 0.1163, 0.2945, 0.8777], ["F", "8j", 0.1271, 0.1018, 0.8703], ["F", "8j", 0.1264, 0.4068, 0.3612]], "relaxed_in": "vdW-DF3-opt2", "starting_structure": "a calculated one from the Materials Project", "before_relaxation": {"space_group": "C2/m", "cell": {"a": 9.505, "b": 14.109, "c": 5.052, "beta": 96.62}, "sites": [["Mo", "4g", 0, 0.2069, 0], ["Mo", "4i", 0.2596, 0, 0.7422], ["F", "4i", 0.1328, 0, 0.4434], ["F", "4i", 0.3372, 0, 0.0886], ["F", "8j", 0.1055, 0.1878, 0.3192], ["F", "8j", 0.1186, 0.2966, 0.8807], ["F", "8j", 0.1272, 0.1024, 0.8696], ["F", "8j", 0.1272, 0.4053, 0.3667]]}}, "notes_on_the_results": {"notes": ["Relaxed MoF₅: space group C2/m, 24 atoms in the primitive cell, 14.18 Å³ per atom, 3.73 g/cm³", "Neighbours: Mo1 and Mo2 have 6 F at 1.83 to 2.06 Å [MoF₆ octahedron, uneven bonds, angles 84 to 96°]. F1, F2, F3, F4 and F6 have 1 Mo at 1.83 to 1.85 Å. F5 has 2 Mo at 2.06 Å (178° apart).", "The strongest bonds, judged by their lengths, form separate Mo₄F₂₀ groups, and the shortest contact between those is F–F at 2.64 Å.", "Formation energy: −2.560 eV per atom, from bcc Mo (space group Im-3m) and F₂ molecules.", "Magnetism: ferrimagnetic, with no net moment. Its opposed Mo moments are equal, as in an antiferromagnet, and it counts as ferrimagnetic only because no symmetry relates their sites. Spins are opposed in all of the Mo1–Mo2 pairs at 4.12 Å and in all at 4.88 Å. The pairs that F bridges at over 140° are Mo–F–Mo at 4.12 Å (178°), all opposed. The moments within atomic spheres, whose radii are about 0.4 of each atom's shortest bond and so grow with it, are Mo1 0.43, Mo2 −0.43, F4 0.06, F6 −0.06 μB.", "No state is clearly lower than this one, of those found from 13 collinear starts. On the structure relaxed from parallel spins, rougher runs with fewer k-points give the states these energies in meV per Mo, by the share of pairs that are opposed: all of Mo1–Mo2 at 4.11 Å, all at 4.89 Å and all of Mo1–Mo1 at 5.04 Å, −32; all of Mo1–Mo2 at 4.11 Å, half at 4.89 Å and all of Mo1–Mo1 at 5.04 Å, −32; this order (all of Mo1–Mo2 at 4.11 Å, all at 4.89 Å and none of Mo1–Mo1 at 5.04 Å), −32; parallel, 0. With each relaxed and with the full k-points, this state lies 37 meV per Mo below parallel spins. The list leaves out further states, from −31 up.", "Band gap (vdW-DF3-opt2): 0.23 eV, direct, at the zone-boundary point k = (0.5, 0.5, −0.5). Both edges belong to the spin of the negative moments. The valence bands are as high at Γ, to within 0.01 eV. The conduction bands are as low at a point near k = (0.61, 0, −0.51), to within 0.01 eV. Here k is in the reciprocal axes of the conventional cell."]}, "run_times": {"this_calculation": ["VASP, vdW-DF3-opt2 single point, 18 runs (light settings): from 1.7 min (24 atoms, 45 k-points) to 19 min (48 atoms, 24 k-points, spin-polarised) on 32 vCPUs, summing to 1.7 h.", "The learned potential PET-OMat, finite-difference Hessian to precondition DFT's relaxation, 6 runs: from 11 s (24 atoms) to 17 s (48 atoms) on 4 vCPUs (AMD EPYC), summing to 81 s.", "VASP, vdW-DF3-opt2 relaxation, 6 runs (spin-polarised): from 12 min (24 atoms, 90 k-points, 3 steps) to 59 min (48 atoms, 45 k-points, 4 steps) on 32 vCPUs (AMD EPYC), summing to 3.1 h.", "VASP, vdW-DF3-opt2 single point with band energies (24 atoms, 90 k-points, bands at 201 k-points, spin-polarised): 22 min on 32 vCPUs (AMD EPYC).", "Together these used 168 vCPU-hours."]}}